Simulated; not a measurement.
{"material": "amorphous Ba₀.₆Ta₀.₄O₁.₆ on monolayer MoSe₂", "family": "amorphous insulators on monolayer channels", "design": {"channel": "MoSe2", "host": "Ba", "guest": "Ta", "share": 0.4, "nitrogen": 0}, "what": "one periodic stack of amorphous Ba₀.₆Ta₀.₄O₁.₆ and monolayer MoSe₂, with two interfaces", "formula": "Ba27Mo12Ta18H8O76Se24", "method": "A stack is periodic, with one perfect trigonal prismatic sheet of 12 formula units between the two faces of a film of the insulator. The film was melted and quenched alone by the learned potential PET-MAD, with every mass set to 25 u, and four hydrogens on each face, which extra anions balance (two H₂O in an oxide). Restraints kept it within 21 Å, the anions apart, and each hydrogen on an anion near its face. That potential, with D3's dispersion, laid the sheet on the film and set the stack's height. Then r²SCAN+rVV10 relaxed its atoms for up to about eight steps at Γ, and r²SCAN at one other k-point lined up the sheet and the film's middle by the potentials at their atoms. The insulator's edges are medians over 6 cells of the glass alone, which PET-MAD quenched and r²SCAN relaxed. They are from PBE0 with 1/ε∞ of exact exchange, in one snapshot of PET-MAD's zero-point and 300 K vibrations. The sheet is cut from the 2H crystal, as r²SCAN+rVV10 relaxes that. Its edges are the free sheet's in HSE06, each moved as spin–orbit coupling moves r²SCAN's. The code is our DFT code, but for the crystal, the spin–orbit shifts and the glass's ε∞, which are VASP's.", "check_against_measurements": {"summary": "This method failed its check, against 20 barriers for holes by photoemission on MoS₂ and WS₂ of one or more layers. A change of insulator was 1.31 eV off (root mean square), where 0.5 was allowed and predicting no change gives 1.28. The values were 1.0 eV off, and the worst, one each of TiO₂ and ZnO, 2.5 eV. Three changes of channel on silica were 0.95 eV off, against 0.57. Six conduction edges by internal photoemission were from 0.4 eV too low to 1.4 eV too high. These figures are from before hydrogen was tethered to the anions in the melt. The channel's gap, which the barrier for electrons subtracts, is unchecked, as are the density, the permittivity and the bonds.", "properties": {}}, "caveats": ["The barriers rest on the dipoles of the film's faces, which the potential and the assumed amount of hydrogen set, and the standard errors leave that out. The potential feels no long-range field, and nothing keeps a film unpolarised. So a stack's barriers are for the film's middle, between faces whose own can differ by 2 eV. An insulator that is grown on a sheet may meet it quite differently, and its screening of the sheet's gap isn't included.", "A stack has a gap if r²SCAN gives it over 0.3 eV at its one k-point. The others are averaged in, and the mean is unsound if they are the majority.", "By our own rule, a cell is partly crystallised if its cations' strongest Bragg peak is over half a perfect crystal's. Glassy ones have 0.15 to 0.4 of it, and some lie between.", "The hybrid's gaps of these glasses can miss those of real films by about 2 eV either way. Silica's is 9.9 eV against a measured 8.9 (Afanas'ev and Stesmans, 2000).", "The quick quench leaves defects in some films, such as molecules of water, or silicon with under four anions."], "this_stack": {"electron_barrier_ev": 3.298, "hole_barrier_ev": 0.814, "r2scan_gap_at_one_k_point_ev": 0.984}, "mean_of_all_stacks": {"electron_barrier_ev": 3.203, "hole_barrier_ev": 0.907, "percent_with_a_gap": 100.0}, "partly_crystallised": false, "strongest_bragg_peak_of_the_cations": 0.248, "closest_pair_across_without_hydrogen": {"atoms": "Se–O", "angstrom": 3.01}, "hydrogens_on_no_anion": 0, "oxygens_with_two_or_more_hydrogens": 1, "quench_ps": 15.3, "structure_from_learned_potential": {"lattice_angstrom": [[11.46, 0.0, 0.0], [-5.73, 9.924, 0.0], [0.0, 0.0, 28.027]], "sites_fractional": [["Mo", 0.1469, 0.665, 0.056], ["Se", 0.8151, 0.3325, 0.9975], ["Se", 0.8131, 0.3309, 0.1148], ["Mo", 0.3144, 0.0002, 0.0553], ["Se", 0.9806, 0.6649, 0.997], ["Se", 0.9811, 0.6665, 0.1151], ["Mo", 0.1457, 0.1658, 0.0555], ["Se", 0.8134, 0.8322, 0.9969], ["Se", 0.8141, 0.8335, 0.1148], ["Mo", 0.3134, 0.4992, 0.0559], ["Se", 0.9809, 0.167, 0.9963], ["Se", 0.9803, 0.1658, 0.115], ["Mo", 0.4816, 0.8338, 0.0552], ["Se", 0.1478, 0.5002, 0.9971], ["Se", 0.1481, 0.4992, 0.115], ["Mo", 0.4793, 0.3306, 0.0562], ["Se", 0.1468, 0.9992, 0.9964], ["Se", 0.1472, 0.9998, 0.1137], ["Mo", 0.6473, 0.6664, 0.056], ["Se", 0.3141, 0.333, 0.9972], ["Se", 0.3126, 0.3318, 0.1149], ["Mo", 0.8147, 0.0004, 0.0556], ["Se", 0.4802, 0.6657, 0.9967], ["Se", 0.4801, 0.6674, 0.114], ["Mo", 0.6462, 0.1649, 0.0556], ["Se", 0.3133, 0.8319, 0.9965], ["Se", 0.3141, 0.8334, 0.1138], ["Mo", 0.8145, 0.4993, 0.0566], ["Se", 0.4808, 0.1661, 0.996], ["Se", 0.4802, 0.1648, 0.115], ["Mo", 0.9802, 0.8321, 0.0556], ["Se", 0.6461, 0.4984, 0.9988], ["Se", 0.6455, 0.4981, 0.1147], ["Mo", 0.9821, 0.3327, 0.0561], ["Se", 0.6478, 0.9996, 0.9963], ["Se", 0.6475, 0.9993, 0.1143], ["O", 0.0603, 0.173, 0.3668], ["Ba", 0.8426, 0.027, 0.4176], ["O", 0.5064, 0.3089, 0.8581], ["O", 0.764, 0.4403, 0.5132], ["Ba", 0.3194, 0.5906, 0.5787], ["Ta", 0.3755, 0.9417, 0.5776], ["Ta", 0.8681, 0.2156, 0.7888], ["O", 0.1588, 0.7347, 0.2535], ["O", 0.4812, 0.8808, 0.5334], ["O", 0.1129, 0.4195, 0.8941], ["Ba", 0.9357, 0.3707, 0.3742], ["O", 0.2376, 0.8062, 0.4488], ["Ba", 0.4261, 0.9112, 0.2307], ["O", 0.2457, 0.1806, 0.3063], ["O", 0.4914, 0.2774, 0.4783], ["O", 0.9739, 0.2435, 0.4719], ["Ta", 0.9399, 0.1597, 0.5449], ["O", 0.4445, 0.7889, 0.7484], ["O", 0.6903, 0.7785, 0.7852], ["Ba", 0.1207, 0.0805, 0.6222], ["O", 0.6262, 0.0652, 0.4483], ["Ta", 0.9068, 0.7023, 0.6685], ["O", 0.4744, 0.1238, 0.2939], ["Ta", 0.7753, 0.0502, 0.2632], ["O", 0.8704, 0.651, 0.8333], ["O", 0.1385, 0.5419, 0.3173], ["O", 0.0004, 0.9334, 0.4121], ["O", 0.4732, 0.5554, 0.7176], ["O", 0.7905, 0.6206, 0.2262], ["O", 0.6176, 0.5903, 0.4725], ["Ba", 0.1938, 0.0309, 0.4815], ["O", 0.3015, 0.8436, 0.8525], ["O", 0.1807, 0.4757, 0.4192], ["Ta", 0.1563, 0.3871, 0.4771], ["Ta", 0.366, 0.1759, 0.2629], ["O", 0.1823, 0.6781, 0.775], ["O", 0.5245, 0.1185, 0.5401], ["Ba", 0.7256, 0.6005, 0.3863], ["O", 0.2424, 0.7655, 0.5886], ["O", 0.732, 0.3918, 0.3499], ["O", 0.0704, 0.0446, 0.8573], ["O", 0.6534, 0.8843, 0.6987], ["O", 0.6734, 0.3329, 0.6042], ["O", 0.6805, 0.1087, 0.2265], ["Ba", 0.5186, 0.115, 0.8239], ["Ba", 0.5494, 0.6022, 0.2277], ["O", 0.5466, 0.673, 0.6257], ["Ba", 0.2805, 0.4098, 0.3424], ["O", 0.9171, 0.1348, 0.6102], ["O", 0.8242, 0.0322, 0.804], ["Ta", 0.6051, 0.3227, 0.5414], ["O", 0.7951, 0.302, 0.8245], ["O", 0.2664, 0.0165, 0.5708], ["O", 0.3059, 0.304, 0.7785], ["Ba", 0.7277, 0.3583, 0.2611], ["O", 0.925, 0.3049, 0.7299], ["Ba", 0.199, 0.442, 0.7431], ["O", 0.1035, 0.3365, 0.5506], ["O", 0.268, 0.0575, 0.3889], ["O", 0.9881, 0.4726, 0.2141], ["Ba", 0.1815, 0.7808, 0.3504], ["O", 0.8954, 0.0213, 0.2309], ["Ba", 0.7832, 0.752, 0.5326], ["Ta", 0.3612, 0.214, 0.7377], ["Ta", 0.3462, 0.7426, 0.8123], ["O", 0.5527, 0.6322, 0.3167], ["O", 0.2801, 0.0439, 0.2172], ["O", 0.678, 0.0933, 0.755], ["O", 0.048, 0.899, 0.3167], ["Ta", 0.6397, 0.0497, 0.5123], ["O", 0.7856, 0.2039, 0.5436], ["Ta", 0.1591, 0.5715, 0.2519], ["Ta", 0.6466, 0.909, 0.7697], ["O", 0.012, 0.0465, 0.5353], ["O", 0.4587, 0.9878, 0.6361], ["O", 0.8292, 0.6597, 0.6086], ["O", 0.3127, 0.2384, 0.6771], ["O", 0.3325, 0.6433, 0.2284], ["O", 0.9797, 0.6044, 0.4121], ["O", 0.1476, 0.3772, 0.2542], ["Ta", 0.4969, 0.7044, 0.6852], ["O", 0.0015, 0.6121, 0.6732], ["O", 0.6294, 0.6098, 0.893], ["O", 0.9996, 0.7353, 0.5086], ["O", 0.3562, 0.5233, 0.4956], ["O", 0.4611, 0.4208, 0.406], ["Ba", 0.8013, 0.8468, 0.8668], ["Ba", 0.255, 0.8267, 0.6931], ["O", 0.5457, 0.3099, 0.7389], ["Ta", 0.4551, 0.4256, 0.4721], ["Ba", 0.9384, 0.4948, 0.5783], ["O", 0.6171, 0.8575, 0.2616], ["O", 0.7608, 0.9801, 0.5153], ["O", 0.3176, 0.6451, 0.6694], ["Ba", 0.1071, 0.8571, 0.8192], ["O", 0.8939, 0.2413, 0.288], ["O", 0.5429, 0.886, 0.8271], ["O", 0.3318, 0.5832, 0.8323], ["Ba", 0.0127, 0.869, 0.2297], ["Ba", 0.5815, 0.5292, 0.7956], ["O", 0.423, 0.7983, 0.3465], ["O", 0.2434, 0.2844, 0.469], ["O", 0.3047, 0.0371, 0.7577], ["Ba", 0.9023, 0.5195, 0.7651], ["Ta", 0.5833, 0.8059, 0.3321], ["O", 0.7736, 0.6147, 0.7135], ["Ba", 0.5635, 0.4511, 0.6488], ["Ba", 0.4298, 0.7387, 0.4447], ["Ba", 0.7191, 0.135, 0.6614], ["O", 0.64, 0.794, 0.3945], ["Ba", 0.5263, 0.1981, 0.3908], ["Ba", 0.2765, 0.2964, 0.8695], ["O", 0.4824, 0.3469, 0.2392], ["O", 0.0434, 0.2916, 0.8131], ["O", 0.7365, 0.9992, 0.332], ["Ba", 0.7402, 0.4557, 0.8903], ["Ta", 0.1112, 0.0401, 0.3613], ["O", 0.1092, 0.5411, 0.5029], ["O", 0.0375, 0.8803, 0.6801], ["O", 0.51, 0.4149, 0.5531], ["Ta", 0.0749, 0.665, 0.4688], ["H", 0.9885, 0.2829, 0.2766], ["H", 0.9704, 0.3835, 0.2058], ["H", 0.1588, 0.3304, 0.2278], ["H", 0.8138, 0.596, 0.1963], ["H", 0.1859, 0.504, 0.8819], ["H", 0.0333, 0.0863, 0.8367], ["H", 0.071, 0.3704, 0.8639], ["H", 0.5578, 0.5913, 0.915]]}, "structure_after_r2scan": {"lattice_angstrom": [[11.46, 0.0, 0.0], [-5.73, 9.924, 0.0], [0.0, 0.0, 28.027]], "sites_fractional": [["Mo", 0.1256, 0.6627, 0.0574], ["Se", 0.7924, 0.3287, 0.9987], ["Se", 0.7912, 0.3283, 0.1169], ["Mo", 0.2922, 0.9967, 0.0571], ["Se", 0.9585, 0.6623, 0.998], ["Se", 0.9595, 0.6633, 0.1165], ["Mo", 0.1237, 0.1628, 0.057], ["Se", 0.7916, 0.8299, 0.9978], ["Se", 0.7915, 0.8297, 0.1166], ["Mo", 0.2919, 0.4964, 0.0567], ["Se", 0.9584, 0.1637, 0.9976], ["Se", 0.9582, 0.1629, 0.1172], ["Mo", 0.4588, 0.8299, 0.0563], ["Se", 0.1251, 0.4972, 0.9981], ["Se", 0.1275, 0.4967, 0.1166], ["Mo", 0.4576, 0.3274, 0.0576], ["Se", 0.125, 0.9964, 0.9977], ["Se", 0.1252, 0.997, 0.1158], ["Mo", 0.6251, 0.6628, 0.0568], ["Se", 0.2917, 0.3289, 0.998], ["Se", 0.2909, 0.3293, 0.1167], ["Mo", 0.7922, 0.9971, 0.0572], ["Se", 0.4586, 0.6627, 0.997], ["Se", 0.458, 0.6636, 0.1154], ["Mo", 0.6242, 0.162, 0.0573], ["Se", 0.2911, 0.8294, 0.9974], ["Se", 0.2925, 0.8302, 0.1161], ["Mo", 0.7919, 0.496, 0.0577], ["Se", 0.4584, 0.1625, 0.9976], ["Se", 0.4583, 0.1618, 0.1172], ["Mo", 0.958, 0.8293, 0.0569], ["Se", 0.6235, 0.4946, 0.9988], ["Se", 0.6242, 0.4949, 0.1165], ["Mo", 0.9598, 0.33, 0.0576], ["Se", 0.6257, 0.9968, 0.9975], ["Se", 0.6247, 0.9954, 0.1164], ["O", 0.0615, 0.1746, 0.3666], ["Ba", 0.8426, 0.0283, 0.4178], ["O", 0.5225, 0.3096, 0.8578], ["O", 0.7732, 0.4457, 0.5125], ["Ba", 0.3284, 0.6003, 0.5774], ["Ta", 0.3819, 0.9482, 0.5782], ["Ta", 0.8854, 0.2186, 0.7909], ["O", 0.1559, 0.7328, 0.253], ["O", 0.4834, 0.8812, 0.5341], ["O", 0.1468, 0.4241, 0.8964], ["Ba", 0.9381, 0.3704, 0.375], ["O", 0.2411, 0.8094, 0.4474], ["Ba", 0.4242, 0.9077, 0.2339], ["O", 0.2379, 0.1732, 0.3035], ["O", 0.4997, 0.2796, 0.4773], ["O", 0.9814, 0.246, 0.4713], ["Ta", 0.9455, 0.1642, 0.5446], ["O", 0.4571, 0.7914, 0.7486], ["O", 0.7076, 0.782, 0.782], ["Ba", 0.1161, 0.0722, 0.6237], ["O", 0.6268, 0.0619, 0.4477], ["Ta", 0.9124, 0.6986, 0.6703], ["O", 0.4711, 0.1244, 0.292], ["Ta", 0.7778, 0.0495, 0.2611], ["O", 0.8776, 0.6515, 0.8344], ["O", 0.1394, 0.5412, 0.317], ["O", 0.0012, 0.9358, 0.4134], ["O", 0.4846, 0.5582, 0.7165], ["O", 0.7905, 0.616, 0.2245], ["O", 0.6238, 0.5933, 0.4708], ["Ba", 0.1979, 0.0327, 0.4819], ["O", 0.317, 0.8509, 0.8517], ["O", 0.1877, 0.4778, 0.4182], ["Ta", 0.1635, 0.3901, 0.4768], ["Ta", 0.361, 0.1735, 0.2604], ["O", 0.1957, 0.6787, 0.7755], ["O", 0.5304, 0.121, 0.5397], ["Ba", 0.7305, 0.6038, 0.3855], ["O", 0.2483, 0.7721, 0.5905], ["O", 0.7329, 0.3892, 0.3495], ["O", 0.0819, 0.0429, 0.8589], ["O", 0.6624, 0.8889, 0.6973], ["O", 0.6817, 0.3353, 0.603], ["O", 0.6798, 0.1056, 0.2246], ["Ba", 0.534, 0.1173, 0.8211], ["Ba", 0.5536, 0.6034, 0.2272], ["O", 0.5562, 0.6755, 0.6247], ["Ba", 0.2817, 0.4076, 0.3415], ["O", 0.9232, 0.1417, 0.6103], ["O", 0.8381, 0.0333, 0.8042], ["Ta", 0.6141, 0.3262, 0.5402], ["O", 0.8112, 0.3042, 0.8264], ["O", 0.2734, 0.0242, 0.5717], ["O", 0.3231, 0.3066, 0.7779], ["Ba", 0.7211, 0.3506, 0.2618], ["O", 0.9437, 0.311, 0.7326], ["Ba", 0.2151, 0.4459, 0.7442], ["O", 0.1095, 0.3407, 0.5499], ["O", 0.2669, 0.0576, 0.3874], ["O", 0.9816, 0.4754, 0.2141], ["Ba", 0.1817, 0.7807, 0.3505], ["O", 0.9009, 0.0256, 0.2284], ["Ba", 0.7895, 0.7525, 0.5328], ["Ta", 0.3704, 0.2119, 0.7361], ["Ta", 0.3608, 0.7467, 0.8125], ["O", 0.5558, 0.6321, 0.3152], ["O", 0.2782, 0.0398, 0.2148], ["O", 0.6959, 0.098, 0.7555], ["O", 0.0387, 0.8922, 0.3182], ["Ta", 0.6427, 0.0481, 0.512], ["O", 0.7903, 0.2047, 0.542], ["Ta", 0.1569, 0.5696, 0.2517], ["Ta", 0.6614, 0.9119, 0.7682], ["O", 0.0155, 0.0485, 0.5361], ["O", 0.4657, 0.9943, 0.6367], ["O", 0.8383, 0.6626, 0.6099], ["O", 0.3172, 0.2349, 0.6762], ["O", 0.3303, 0.6406, 0.2281], ["O", 0.9841, 0.6064, 0.4114], ["O", 0.1385, 0.3741, 0.2516], ["Ta", 0.5069, 0.707, 0.6841], ["O", 0.0079, 0.6086, 0.6734], ["O", 0.6275, 0.6099, 0.8917], ["O", 0.0072, 0.7393, 0.5088], ["O", 0.3638, 0.526, 0.4951], ["O", 0.4659, 0.4194, 0.4049], ["Ba", 0.8107, 0.8446, 0.8644], ["Ba", 0.2613, 0.8241, 0.6922], ["O", 0.5552, 0.3052, 0.7361], ["Ta", 0.4621, 0.4276, 0.4712], ["Ba", 0.9478, 0.5026, 0.5781], ["O", 0.6216, 0.8562, 0.2594], ["O", 0.7643, 0.9798, 0.5144], ["O", 0.3263, 0.6443, 0.6693], ["Ba", 0.1195, 0.8601, 0.8179], ["O", 0.8903, 0.2398, 0.2873], ["O", 0.5583, 0.8868, 0.8264], ["O", 0.3459, 0.5877, 0.8339], ["Ba", 0.0112, 0.8675, 0.2316], ["Ba", 0.5988, 0.5296, 0.7915], ["O", 0.4267, 0.8018, 0.343], ["O", 0.2512, 0.2873, 0.4688], ["O", 0.3152, 0.0365, 0.7577], ["Ba", 0.9199, 0.5212, 0.7661], ["Ta", 0.5869, 0.8065, 0.3308], ["O", 0.7789, 0.6049, 0.7149], ["Ba", 0.5691, 0.4501, 0.6475], ["Ba", 0.4313, 0.7395, 0.4439], ["Ba", 0.7262, 0.1436, 0.6615], ["O", 0.641, 0.7942, 0.3933], ["Ba", 0.5265, 0.1985, 0.3905], ["Ba", 0.2916, 0.2933, 0.8679], ["O", 0.4756, 0.3455, 0.2373], ["O", 0.0594, 0.2907, 0.8162], ["O", 0.7407, 0.9978, 0.3299], ["Ba", 0.7462, 0.4613, 0.8915], ["Ta", 0.1082, 0.0385, 0.3614], ["O", 0.1206, 0.5478, 0.5018], ["O", 0.0432, 0.8751, 0.6843], ["O", 0.5202, 0.4195, 0.5517], ["Ta", 0.0795, 0.6675, 0.4681], ["H", 0.985, 0.2811, 0.2756], ["H", 0.963, 0.3846, 0.208], ["H", 0.1477, 0.3238, 0.2259], ["H", 0.8418, 0.589, 0.2046], ["H", 0.218, 0.5039, 0.8801], ["H", 0.0438, 0.0854, 0.8391], ["H", 0.0932, 0.3701, 0.8684], ["H", 0.5431, 0.6038, 0.9007]]}, "definitions": "The barrier for holes is the channel's valence edge less the insulator's, and that for electrons is the insulator's conduction edge less the channel's. By our own rule, the glass's valence edge passes over one filled level for every 20 anions, which in oxides usually puts it 0.2 to 0.7 eV under the highest, and with nitrogen can put it further. Its conduction edge passes over up to as many empty levels that are spread over fewer than ten atoms.", "run_times": ["r²SCAN and HSE06 on the channel in our DFT code, 2 runs (3 to 12 atoms): 10 to 58 s each on 16 vCPUs (AMD EPYC).", "melt, quench and vibrations of the glass with PET-MAD, 6 runs (91 atoms): 1,327 to 1,896 s each on 4 vCPUs (AMD EPYC).", "r²SCAN relaxation of the glass in our DFT code, 6 runs (91 atoms): 195 to 1,430 s each on 16 vCPUs (AMD EPYC, Intel Xeon).", "levels of the glass in our DFT code, once with HSE06 and twice with dielectric-dependent PBE0, 6 runs (91 atoms): 225 to 419 s each on 16 vCPUs (AMD EPYC).", "melt and quench of the film with PET-MAD, 16 runs (129 atoms): 1,557 to 2,532 s each on 4 vCPUs (AMD EPYC).", "relaxation of the sheet on the film with PET-MAD and D3, 16 runs (165 atoms): 388 to 920 s each on 4 vCPUs (AMD EPYC).", "r²SCAN+rVV10 relaxation of the stack in our DFT code, 16 runs (165 atoms): 110 to 252 s each on 16 vCPUs (AMD EPYC, Intel Xeon)."]}